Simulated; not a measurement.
{"formula": "Zr5Zn4", "space_group": "P6_3/mcm", "property": "magnetic ground state among collinear orders", "method": {"name": "r²SCAN", "program": "dft", "known_error": "On metals with no moment on V to Ni or in an f shell in our tests, it told rightly whether a magnet has a net moment or is an antiferromagnet in 4 of 7, gave moments to 7 of 18 that have no magnetic order, and made weak magnets' moments several times too large. Its competing phases and elements may have used any of our builds. Put on one zero, their energies agreed within 0.13 meV per atom in nine of ten, but about one magnetic run in fifty ended in another state."}, "notes": ["The moments are spins alone, and a site's is that within a sphere whose radius is about 0.4 of its atom's shortest bond.", "A label such as Zr1 counts that element's sites, in the structure's order."], "caution": "Some of these results are doubtful; see the notes after them.", "values": {"magnetic_order": "antiferromagnetic", "kind_of_order_is_decided_in_this_method": true, "net_moment_μB_per_formula_unit": 0.0, "site_moments_μB": {"Zr1": [0.35, -0.35]}, "list_of_orders": [{"order": "spins opposed in all of the Zr1–Zr1 pairs at 2.86 Å and all at 4.81 Å (0.2 μB on Zr)", "energy_meV_per_magnetic_atom": -1.1}, {"order": "no moments", "energy_meV_per_magnetic_atom": 0}]}, "structure": {"cell": {"a": 8.31, "c": 5.761}, "sites": [["Zr", "4d", "1/3", "2/3", 0], ["Zr", "6g", 0.2989, 0, 0.25], ["Zn", "2b", 0, 0, 0], ["Zn", "6g", 0.637, 0, 0.25]], "relaxed_in": "r²SCAN", "starting_structure": "a calculated one from the Alexandria database"}, "ground_state": {"method": "r²SCAN", "program": "dft", "energy_above_hull_meV_per_atom": 55}, "notes_on_the_results": {"notes": ["By their coarse meshes of k-points, the list's energies can be several meV off.", "Spins are opposed in all of the Zr1–Zr1 pairs at 2.88 Å. The spins form alternating (001) layers, 2.9 Å apart. DFT often gives a metal weak moments that the real one lacks, so this one's may not be real.", "This is the lowest state found from eight collinear starts. The list's distances and energies, per magnetic atom, are from rougher runs with fewer k-points, on the structure relaxed from parallel spins. The order that ends lowest has all at 2.86 Å and none at 4.81 Å opposed. With the two compared states relaxed and with the full k-points, this state lies 4.0 meV per magnetic atom below the state without moments. The atoms that count as magnetic here are 2/5 of the Zr."]}}